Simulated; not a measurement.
{"formula": "BiSbS3", "space_group": "Pnma", "property": "a calculation that gave no result", "of": {"calculation": "a search for hops corrected by DFT", "settings": {"ion": "Bi", "by": "interstitial", "directions": 1}}, "method": {"name": "a search for hops corrected by DFT, for the crystal as relaxed in r²SCAN+rVV10", "program": "UPET 0.3.1, and the DFT code"}, "notes": ["The remaining notes are on the crystal's structure and ground state.", "Without spin–orbit coupling, the gap in r²SCAN+rVV10 of a compound of Pb, Bi or Po can be far wider than the real one, as it is in PbTe and Bi₂Te₃.", "With spin–orbit coupling a gap in r²SCAN+rVV10 is usually too narrow, so it needn't be nearer the real one than the gap without."], "structure": {"cell": {"a": 11.317, "b": 3.932, "c": 11.14}, "sites": [["Bi", "4c", 0.0083, 0.25, 0.1695], ["Sb", "4c", 0.3481, 0.25, 0.9595], ["S", "4c", 0.0501, 0.25, 0.624], ["S", "4c", 0.2069, 0.25, 0.3097], ["S", "4c", 0.3775, 0.25, 0.56]], "relaxed_in": "r²SCAN+rVV10", "starting_structure": "a calculated one from the Materials Project"}, "ground_state": {"method": "r²SCAN+rVV10", "program": "dft", "energy_above_hull_meV_per_atom": 2, "magnetic_order": "none"}, "notes_on_the_results": {"notes": ["No barrier is given for interstitial Bi, since DFT didn't settle the interstitial in 10 steps from the learned potential's structure. The search ran in the learned potential PET-OMat, in a supercell of 60 atoms that repeats every 11.1 Å, with the crystal's lattice held. The interstitial is made by adding Bi³⁺, against a uniform background charge. A real interstitial may take a lower charge than that. As the potential relaxes it in this supercell, without DFT, the interstitial can rest in several forms. Form A is at (0.34, 0.25, 0.08), with 6 S at 2.72 to 3.15 Å and 1 Sb at 2.89 Å (1 atom of Sb has moved 1.9 Å). Form B, which is 0.19 eV higher, is at (0.22, 0.75, 0.33), with 3 S at 2.67 to 2.71 Å and 1 Sb at 2.95 Å (1 atom of Sb has moved 1.6 Å). Form C, which is 0.26 eV higher, is at (0.21, 0.25, 0.88), with 4 S at 2.66 to 3.00 Å and 1 Sb at 2.93 Å (1 atom of Sb has moved 1.3 Å). Form D, which is 0.32 eV higher, is a pair of Bi atoms 3.00 Å apart that share one Bi site. In r²SCAN+rVV10, form B is the lowest, and form C is 0.19 eV higher, form A is 0.25 eV higher and form D is 0.51 eV higher. As DFT relaxed form A, an atom moved 0.9 Å, so its energy may be another form's. As DFT relaxed form D, an atom moved 1.1 Å, so its energy may be another form's. Energies are counted from the interstitial's lowest form, and the potential's values, in the same supercell, are in brackets. Those values, all of the potential's other figures below and the lengths of the hops come from structures that the potential relaxed and DFT didn't. The potential's figures are counted from its own lowest form, which it puts 0.19 eV below the one that is lowest in r²SCAN+rVV10. The interstitial's hop calculated in r²SCAN+rVV10 is one from form C to form C, of 3.93 Å along b, with its saddle at 1.80 eV (0.72). DFT's steps broke off before they had settled the form that is 0.51 eV higher and the saddle at 1.80 eV, so each of those energies is only the last step's, and is no result. The potential's own energies, on structures that it relaxed and DFT didn't, give 0.72 eV in this supercell. Taken as they stand, DFT's give a path along b at 1.80 eV. That figure comes from a run that broke down, so it is no result. Within one search, any second potential only recalculates the energies, with no atom moved, and its figures aren't given here."]}, "run_times": {"this_calculation": ["The learned potential PET-MAD, relaxations and nudged elastic bands for an interstitial's hops, then single points of the smaller cell in PET-OMat (61 atoms, at least 25 paths, minima and saddles relaxed again with 241 atoms): 4.1 h on 16 vCPUs (Intel Xeon).", "The learned potential PET-OMat, relaxations and nudged elastic bands for an interstitial's hops, then single points of the smaller cell in PET-MAD (61 atoms, at least 28 paths, minima and saddles relaxed again with 241 atoms): 3.4 h on 16 vCPUs (AMD EPYC).", "The learned potential PET-OMat, finite-difference Hessian to precondition DFT's steps, 5 runs (61 atoms): 31 to 48 s each on 4 vCPUs, summing to 3.3 min.", "r²SCAN+rVV10 single point, 44 runs (61 atoms, 1 k-point, charged cell): 32 to 64 s each on 4 vCPUs (Intel Xeon), summing to 36 min.", "Together these used 123 vCPU-hours."]}}